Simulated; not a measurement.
{"formula": "Cs2Pt3Se4", "space_group": "Fmmm", "property": "infrared spectrum", "method": {"name": "r²SCAN+rVV10, from the harmonic vibrations at Γ and the Born charges, with the response to a field in r²SCAN", "program": "dft", "known_error": "In our tests of r²SCAN on 200 measured infrared and Raman lines of 41 crystals, half of the frequencies were within 1.6% and nine in ten within 7%, soft ones worst, but no intensity was compared with a measurement."}, "notes": ["Only a few kinds of bond are examined in naming a mode's motion, so it may also stretch others.", "The lines are at their harmonic, transverse frequencies. Stability away from Γ wasn't calculated. Intensities are areas, averaged over directions and for a mole of the formula as it's written. A relative one has the largest as 100, and is null where symmetry forbids the line. Brackets give the direction of the field that is absorbed. Only the main shares of the kinetic energy are given.", "The values leave out spin–orbit coupling.", "The remaining notes are on the crystal's structure and ground state.", "The gap in r²SCAN+rVV10 is typically 20 to 30% too narrow, by our tests."], "caution": "Some of these results are doubtful; see the notes after them.", "structure": {"cell": {"a": 6.613, "b": 11.379, "c": 13.627}, "sites": [["Cs", "8i", 0, 0, 0.3525], ["Pt", "4a", 0, 0, 0], ["Pt", "8e", 0.25, 0.25, 0], ["Se", "16m", 0, 0.1674, 0.1157]], "relaxed_in": "r²SCAN+rVV10", "starting_structure": "a calculated one from the Materials Project"}, "values": {"infrared_active_lines": 13, "strongest_line_cm-1": 207, "its_intensity_km_per_mol": 67.2, "total_intensity_km_per_mol": 291, "highest_polar_longitudinal_frequency_cm-1": 225, "lines": [{"frequency_cm-1": 52, "symmetry": "B1u (∥ c)", "relative_intensity": 46, "raman_active": false, "kinetic_energy": "Cs 74%, Pt 16%"}, {"frequency_cm-1": 53, "symmetry": "B3g", "relative_intensity": null, "raman_active": true, "kinetic_energy": "Cs 100%"}, {"frequency_cm-1": 59, "symmetry": "B2g", "relative_intensity": null, "raman_active": true, "kinetic_energy": "Cs 100%"}, {"frequency_cm-1": 59, "symmetry": "B3u (∥ a)", "relative_intensity": 50, "raman_active": false, "kinetic_energy": "Cs 69%, Pt 24%"}, {"frequency_cm-1": 61, "symmetry": "B3u (∥ a)", "relative_intensity": 7, "raman_active": false, "kinetic_energy": "Pt 91%"}, {"frequency_cm-1": 65, "symmetry": "B2u (∥ b)", "relative_intensity": 71, "raman_active": false, "kinetic_energy": "Cs 77%, Pt 16%"}, {"frequency_cm-1": 68, "symmetry": "Ag", "relative_intensity": null, "raman_active": true, "kinetic_energy": "Cs 100%"}, {"frequency_cm-1": 86, "symmetry": "B1u (∥ c)", "relative_intensity": 2, "raman_active": false, "kinetic_energy": "Pt 59%, Se 38%"}, {"frequency_cm-1": 88, "symmetry": "Au", "relative_intensity": null, "raman_active": false, "kinetic_energy": "Pt 61%, Se 39%"}, {"frequency_cm-1": 98, "symmetry": "B3u (∥ a)", "relative_intensity": 0, "raman_active": false, "kinetic_energy": "Pt 82%, Se 18%"}, {"frequency_cm-1": 98, "symmetry": "B2u (∥ b)", "relative_intensity": 0, "raman_active": false, "kinetic_energy": "Pt 82%, Se 18%"}, {"frequency_cm-1": 134, "symmetry": "B2u (∥ b)", "relative_intensity": 0, "raman_active": false, "kinetic_energy": "Pt 50%, Se 50%"}, {"frequency_cm-1": 163, "symmetry": "B2g", "relative_intensity": null, "raman_active": true, "kinetic_energy": "Se 100%", "motion": "stretches Pt–Se"}, {"frequency_cm-1": 164, "symmetry": "B3g", "relative_intensity": null, "raman_active": true, "kinetic_energy": "Se 100%", "motion": "stretches Pt–Se"}, {"frequency_cm-1": 183, "symmetry": "B1g", "relative_intensity": null, "raman_active": true, "kinetic_energy": "Se 100%", "motion": "stretches Pt–Se"}, {"frequency_cm-1": 183, "symmetry": "B1u (∥ c)", "relative_intensity": 2, "raman_active": false, "kinetic_energy": "Se 60%, Pt 40%", "motion": "stretches Pt–Se"}, {"frequency_cm-1": 183, "symmetry": "Au", "relative_intensity": null, "raman_active": false, "kinetic_energy": "Se 61%, Pt 39%", "motion": "stretches Pt–Se"}, {"frequency_cm-1": 184, "symmetry": "Ag", "relative_intensity": null, "raman_active": true, "kinetic_energy": "Se 100%", "motion": "stretches Pt–Se"}, {"frequency_cm-1": 192, "symmetry": "B1u (∥ c)", "relative_intensity": 68, "raman_active": false, "kinetic_energy": "Se 66%, Pt 34%", "motion": "stretches Pt–Se"}, {"frequency_cm-1": 202, "symmetry": "B3g", "relative_intensity": null, "raman_active": true, "kinetic_energy": "Se 100%", "motion": "stretches Pt–Se"}, {"frequency_cm-1": 207, "symmetry": "B2u (∥ b)", "relative_intensity": 100, "raman_active": false, "kinetic_energy": "Pt 53%, Se 47%", "motion": "stretches Pt–Se"}, {"frequency_cm-1": 210, "symmetry": "B3u (∥ a)", "relative_intensity": 87, "raman_active": false, "kinetic_energy": "Pt 53%, Se 47%", "motion": "stretches Pt–Se"}, {"frequency_cm-1": 225, "symmetry": "B2u (∥ b)", "relative_intensity": 2, "raman_active": false, "kinetic_energy": "Se 50%, Pt 50%", "motion": "stretches Pt–Se"}, {"frequency_cm-1": 239, "symmetry": "Ag", "relative_intensity": null, "raman_active": true, "kinetic_energy": "Se 100%", "motion": "stretches Pt–Se"}]}, "ground_state": {"method": "r²SCAN+rVV10", "program": "dft", "energy_above_hull_meV_per_atom": 0, "magnetic_order": "none"}, "notes_on_the_results": {"notes": ["By symmetry, the optical modes are 3Ag + B1g + 2B2g + 3B3g, seen in Raman spectra alone; 4B1u + 5B2u + 4B3u, seen in infrared spectra alone; and 2Au, seen in neither.", "The second strongest line, at 210 cm⁻¹, is 87% as strong as the strongest, so a small error could make them change places.", "The Born charges, as means over directions and each element's atoms, are 1.48 for Cs, 0.37 for Pt and −1.02 for Se. A line's dipole needn't follow from the mean Born charges, since their principal values run from −0.73 to 1.39 for Pt."]}, "run_times": {"this_property": ["r²SCAN+rVV10 finite-difference Γ-point phonons with their ground state (9 atoms, 63 k-points): 43 s on 16 vCPUs (AMD EPYC).", "r²SCAN DFPT permittivity and Born charges with their ground state (9 atoms, 63 k-points, 243-point k-mesh for the density and further k-points of its own for the field's response): 55 s on 16 vCPUs (AMD EPYC).", "Together these used 26 vCPU-minutes."]}}